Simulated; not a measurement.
{"material": "Ir(111) on BeAl₂O₄(100) (olivine structure)", "family": "metal films on oxides and halides", "design": {"metal": "Ir(111)", "substrate": "BeAl2O4(100)"}, "interface": "Ir(111) on BeAl₂O₄(100) (olivine structure)", "metal_structure": "fcc", "model": "A clean film on a clean face, at 0 K. It is strained to a common cell with at least six of its atoms to a layer, and never to a smaller one or a multiple of that, even where the two lattices match, so it usually meets the face at many different sites. The work of adhesion is the work to part them, or twice the metal's surface energy if that is less. The contact angle follows from it by the Young–Dupré equation.", "method": "r²SCAN+rVV10 with PAW at 450 eV, in the DFT code. The learned potential PET-MAD searched for the face's reconstruction and the film's placing, and DFT relaxed the lowest that it found, with the ceramic's lower half held and the film's outer layers rigid. There is no dipole correction. Each material's crystal and surface energy, and an insulator's band edges, were calculated once beforehand, and aren't among this design's timed runs.", "check_against_measurements": {"summary": "The work of adhesion was compared with published wetting, mostly read at second hand (Harding 1970, Ogino 1973, Li 1992, Gladkikh 2015, and others). Nearly all is of liquid drops, whose works were divided by 0.78, the median ratio of the liquids' measured tensions to the calculated surface energies. On 46 pairs, changes were 0.73 J/m² off, against 0.84 for predicting none, but changes of substrate alone were no better than predicting none, and Fe, Co and Ni on silica came out about 1 J/m² too low. So the least change is supported only for a change of metal. A single contact angle, fitted to all pairs, does better, at 0.60. Pairs that reacted in the laboratory were left out, though some are allowed here, such as Ti on MgO. The angle was not scored, and the height and the barrier are unchecked. Three pairs that were found later, on Y₂O₃ and BaTiO₃, were missed by 0.4 to 0.6 J/m², and leave those figures nearly as they are. Only 16 of the listed crystals were compared, so the rest are unchecked, as are films of Sb, Bi and compounds.", "properties": {"work of adhesion": {"bar": "missed, with an error in a change of 0.73 J/m² where at most 0.45 was allowed, and 73% of signs right where 80% were needed", "least_change_taken_as_resolved": "0.8 J/m²"}}, "failed": {"a work of adhesion's change between two substrates": "an error in a change of 0.68 J/m², against a bar of 0.45 and 0.60 for predicting no change"}}, "work_of_adhesion_J_per_m2": 1.5, "work_to_part_J_per_m2": 1.5, "work_to_part_before_sides_relax_J_per_m2": 2.13, "work_to_part_by_PET_MAD_J_per_m2": 1.03, "given_back_as_sides_relax_J_per_m2": {"film": 0.11, "ceramic": 0.52}, "contact_angle_degrees": 119, "metal_surface_energy_J_per_m2": 2.91, "ceramic_surface_energy_mean_of_both_faces_J_per_m2": 2.44, "first_layer_above_highest_ceramic_atom_angstrom": 2.1, "first_layer_to_nearest_ceramic_atom": {"Ir–Al": {"least_angstrom": 2.4, "mean_angstrom": 2.94, "film_atoms": 15, "film_atoms_near_the_least": 6, "near_means_within_angstrom": 0.35}, "Ir–O": {"least_angstrom": 2.18, "mean_angstrom": 2.85, "film_atoms": 15, "film_atoms_near_the_least": 4, "near_means_within_angstrom": 0.35}, "Ir–Be": {"least_angstrom": 3.09, "mean_angstrom": 3.64, "film_atoms": 15, "film_atoms_near_the_least": 5, "near_means_within_angstrom": 0.35}}, "in_the_top_angstrom_of_a_cell_of_the_bare_face": "4 O, 1 Al and 1 Be", "area_angstrom2": 96.5, "film_principal_strains": [0.0368, -0.0253], "angle_as_laid_between_film_shortest_in_plane_bond_and_face_shortest_repeat_degrees": 7.8, "k_mesh": [4, 2, 1], "electron_barrier_with_HSE06_edges_eV": 5.67, "ceramic_HSE06_gap_on_its_mesh_eV": 8.39, "barrier_range_over_the_middle_atoms_eV": 0.71, "barrier_definition": "The bulk's HSE06 conduction edge, lined up on the electrostatic potential at the slab's middle atoms, less the slab's r²SCAN+rVV10 Fermi level. The range is the span of those atoms' line-ups. That span is between single sites of a thin, relaxed slab, and isn't the mean's error. In 173 test designs the innermost atoms alone moved the mean by at most about 0.25 eV.", "bulk_HSE06_and_r2SCAN_edges_seconds_on_16_CPUs": 66, "crystals": ["BeAl₂O₄ is indexed in Pnma, with a = 9.386 Å, b = 5.464 Å, c = 4.415 Å, as DFT relaxed it. It started from the Crystallography Open Database's entry 9005861, which PET-MAD relaxed first."], "structure_relaxed_by_PET_MAD": {"cell_angstrom": [[-5.464, 4.415, 0.0], [-10.928, -8.831, 0.0], [0.0, 0.0, 28.0]], "elements": ["Al", "Al", "Al", "Al", "O", "O", "O", "O", "O", "O", "O", "O", "Be", "Be", "Be", "Be", "O", "O", "O", "O", "O", "O", "O", "O", "Al", "Al", "Al", "Al", "Al", "Al", "Al", "Al", "O", "O", "O", "O", "O", "O", "O", "O", "Be", "Be", "Be", "Be", "O", "O", "O", "O", "O", "O", "O", "O", "Al", "Al", "Al", "Al", "Al", "Al", "Al", "Al", "O", "O", "O", "O", "O", "O", "O", "O", "Be", "Be", "Be", "Be", "O", "O", "O", "O", "O", "O", "O", "O", "Al", "Al", "Al", "Al", "Al", "Al", "Al", "Al", "O", "O", "O", "O", "O", "O", "O", "O", "Be", "Be", "Be", "Be", "O", "O", "O", "O", "O", "O", "O", "O", "Al", "Al", "Al", "Al", "Ir", "Ir", "Ir", "Ir", "Ir", "Ir", "Ir", "Ir", "Ir", "Ir", "Ir", "Ir", "Ir", "Ir", "Ir", "Ir", "Ir", "Ir", "Ir", "Ir", "Ir", "Ir", "Ir", "Ir", "Ir", "Ir", "Ir", "Ir", "Ir", "Ir", "Ir", "Ir", "Ir", "Ir", "Ir", "Ir", "Ir", "Ir", "Ir", "Ir", "Ir", "Ir", "Ir", "Ir", "Ir", "Ir", "Ir", "Ir", "Ir", "Ir", "Ir", "Ir", "Ir", "Ir", "Ir", "Ir", "Ir", "Ir", "Ir", "Ir"], "positions_angstrom": [[-9.564, -0.27, 5.519], [-9.564, -4.686, 5.519], [-15.027, -4.686, 5.519], [-4.1, -0.27, 5.519], [-5.548, -1.085, 5.5], [-11.012, -1.085, 5.5], [-11.012, -5.501, 5.5], [-5.548, 3.33, 5.5], [-8.115, -1.085, 5.5], [-8.115, -5.5, 5.5], [-13.579, -5.5, 5.5], [-2.651, -1.085, 5.5], [-6.831, -0.331, 6.069], [-6.831, -4.747, 6.069], [-12.295, -4.747, 6.069], [-1.367, -0.331, 6.069], [-6.831, -3.246, 6.333], [-12.295, -3.246, 6.333], [-12.295, -7.661, 6.333], [-6.831, 1.17, 6.333], [-9.563, -3.266, 6.449], [-9.563, -7.681, 6.449], [-4.099, 1.15, 6.449], [-4.099, -3.266, 6.449], [-5.534, -2.237, 7.04], [-10.998, -2.237, 7.04], [-10.998, -6.652, 7.04], [-5.534, 2.179, 7.04], [-8.128, -2.237, 7.04], [-13.592, -2.237, 7.04], [-13.592, -6.652, 7.04], [-8.128, 2.179, 7.04], [-6.831, -1.093, 7.7], [-6.831, -5.509, 7.7], [-12.295, -5.509, 7.7], [-1.367, -1.093, 7.7], [-9.563, -1.238, 7.851], [-9.563, -5.653, 7.851], [-4.099, 3.178, 7.851], [-4.099, -1.238, 7.851], [-9.563, -4.114, 8.078], [-15.027, -4.114, 8.078], [-4.099, 0.302, 8.078], [-9.563, 0.302, 8.078], [-10.833, -3.327, 8.639], [-10.833, -7.742, 8.639], [-5.369, 1.089, 8.639], [-5.369, -3.327, 8.639], [-8.293, -3.327, 8.64], [-13.757, -3.327, 8.64], [-2.829, 1.089, 8.64], [-8.293, 1.089, 8.64], [-6.83, -4.392, 9.202], [-12.294, -4.392, 9.202], [-1.366, 0.024, 9.202], [-6.83, 0.024, 9.202], [-9.572, -2.173, 9.658], [-9.56, -6.579, 9.672], [-4.115, 2.228, 9.67], [-4.08, -2.189, 9.649], [-5.541, -1.128, 10.196], [-11.032, -1.123, 10.198], [-11.037, -5.536, 10.209], [-5.538, 3.306, 10.228], [-8.093, -1.115, 10.205], [-8.119, -5.53, 10.2], [-13.575, -5.562, 10.184], [-2.636, -1.115, 10.224], [-6.834, -1.916, 10.816], [-12.312, -1.893, 10.851], [-12.282, -6.331, 10.836], [-6.816, 2.519, 10.859], [-6.839, -3.459, 10.917], [-12.334, -3.46, 10.951], [-1.371, 0.955, 10.958], [-6.782, 0.956, 10.952], [-9.603, -3.27, 11.136], [-9.52, -7.669, 11.21], [-4.104, 1.173, 11.264], [-4.087, -3.279, 11.117], [-10.885, 0.0, 11.774], [-10.921, -4.389, 11.816], [-16.341, -4.396, 11.839], [-5.402, -0.063, 11.729], [-8.268, -4.408, 11.78], [-13.716, -4.477, 11.68], [-2.755, -0.001, 11.841], [-8.233, -0.008, 11.798], [-6.805, -1.06, 12.401], [-6.856, -5.487, 12.356], [-12.334, -5.476, 12.387], [-1.346, -1.075, 12.397], [-9.569, -0.996, 12.512], [-9.611, -5.374, 12.522], [-14.977, -5.353, 12.573], [-4.098, -0.967, 12.567], [-9.59, -2.507, 12.708], [-9.594, -6.863, 12.812], [-4.06, 1.965, 12.835], [-4.087, -2.513, 12.685], [-10.957, -3.209, 13.306], [-10.9, -7.657, 13.302], [-5.321, 1.39, 13.637], [-5.39, -3.243, 13.248], [-8.277, -3.24, 13.257], [-13.819, -2.949, 13.715], [-2.743, 1.183, 13.451], [-8.22, 1.174, 13.221], [-6.83, -2.356, 13.595], [-12.256, -2.136, 13.748], [-12.251, -6.646, 13.697], [-6.896, 2.158, 13.69], [-4.674, -0.888, 15.965], [-7.615, 2.683, 15.993], [-5.098, 1.744, 15.79], [-6.851, -2.619, 16.046], [-9.798, 0.898, 15.941], [-7.261, -0.001, 15.962], [-9.009, -4.391, 15.941], [-11.935, -0.832, 15.941], [-9.389, -1.728, 15.98], [-11.252, -6.152, 15.962], [-14.152, -2.66, 15.814], [-11.507, -3.532, 15.937], [-13.513, -7.956, 15.796], [-16.334, -4.386, 15.895], [-13.782, -5.289, 15.937], [-5.668, 0.351, 18.115], [-3.108, -0.503, 18.134], [-6.004, 3.007, 18.06], [-7.854, -1.423, 18.153], [-5.288, -2.3, 18.148], [-8.229, 1.23, 18.125], [-10.024, -3.193, 18.143], [-7.497, -4.09, 18.162], [-10.394, -0.539, 18.142], [-12.212, -4.959, 18.112], [-9.623, -5.841, 18.084], [-12.577, -2.312, 18.078], [-14.432, -6.728, 18.063], [-11.879, -7.611, 18.1], [-14.774, -4.058, 18.1], [-6.66, 1.541, 20.287], [-4.11, 0.658, 20.287], [-1.56, -0.225, 20.287], [-8.846, -0.225, 20.287], [-6.296, -1.108, 20.287], [-3.746, -1.992, 20.287], [-11.031, -1.992, 20.287], [-8.482, -2.875, 20.287], [-5.932, -3.758, 20.287], [-13.217, -3.758, 20.287], [-10.667, -4.641, 20.287], [-8.117, -5.524, 20.287], [-15.402, -5.524, 20.287], [-12.853, -6.407, 20.287], [-10.303, -7.29, 20.287], [-4.717, -0.814, 22.5], [-7.632, 2.718, 22.5], [-5.082, 1.835, 22.5], [-6.903, -2.58, 22.5], [-9.817, 0.952, 22.5], [-7.267, 0.069, 22.5], [-9.088, -4.346, 22.5], [-12.003, -0.814, 22.5], [-9.453, -1.697, 22.5], [-11.274, -6.113, 22.5], [-14.188, -2.58, 22.5], [-11.638, -3.463, 22.5], [-13.46, -7.879, 22.5], [-16.374, -4.346, 22.5], [-13.824, -5.23, 22.5]]}, "structure_relaxed_by_DFT": {"cell_angstrom": [[-5.464, 4.415, 0.0], [-10.928, -8.831, 0.0], [0.0, 0.0, 28.0]], "elements": ["Al", "Al", "Al", "Al", "O", "O", "O", "O", "O", "O", "O", "O", "Be", "Be", "Be", "Be", "O", "O", "O", "O", "O", "O", "O", "O", "Al", "Al", "Al", "Al", "Al", "Al", "Al", "Al", "O", "O", "O", "O", "O", "O", "O", "O", "Be", "Be", "Be", "Be", "O", "O", "O", "O", "O", "O", "O", "O", "Al", "Al", "Al", "Al", "Al", "Al", "Al", "Al", "O", "O", "O", "O", "O", "O", "O", "O", "Be", "Be", "Be", "Be", "O", "O", "O", "O", "O", "O", "O", "O", "Al", "Al", "Al", "Al", "Al", "Al", "Al", "Al", "O", "O", "O", "O", "O", "O", "O", "O", "Be", "Be", "Be", "Be", "O", "O", "O", "O", "O", "O", "O", "O", "Al", "Al", "Al", "Al", "Ir", "Ir", "Ir", "Ir", "Ir", "Ir", "Ir", "Ir", "Ir", "Ir", "Ir", "Ir", "Ir", "Ir", "Ir", "Ir", "Ir", "Ir", "Ir", "Ir", "Ir", "Ir", "Ir", "Ir", "Ir", "Ir", "Ir", "Ir", "Ir", "Ir", "Ir", "Ir", "Ir", "Ir", "Ir", "Ir", "Ir", "Ir", "Ir", "Ir", "Ir", "Ir", "Ir", "Ir", "Ir", "Ir", "Ir", "Ir", "Ir", "Ir", "Ir", "Ir", "Ir", "Ir", "Ir", "Ir", "Ir", "Ir", "Ir", "Ir"], "positions_angstrom": [[-9.564, -0.27, 5.519], [-9.564, -4.686, 5.519], [-15.027, -4.686, 5.519], [-4.1, -0.27, 5.519], [-5.548, -1.085, 5.5], [-11.012, -1.085, 5.5], [-11.012, -5.501, 5.5], [-5.548, 3.33, 5.5], [-8.115, -1.085, 5.5], [-8.115, -5.5, 5.5], [-13.579, -5.5, 5.5], [-2.651, -1.085, 5.5], [-6.831, -0.331, 6.069], [-6.831, -4.747, 6.069], [-12.295, -4.747, 6.069], [-1.367, -0.331, 6.069], [-6.831, -3.246, 6.333], [-12.295, -3.246, 6.333], [-12.295, -7.661, 6.333], [-6.831, 1.17, 6.333], [-9.563, -3.266, 6.449], [-9.563, -7.681, 6.449], [-4.099, 1.15, 6.449], [-4.099, -3.266, 6.449], [-5.534, -2.237, 7.04], [-10.998, -2.237, 7.04], [-10.998, -6.652, 7.04], [-5.534, 2.179, 7.04], [-8.128, -2.237, 7.04], [-13.592, -2.237, 7.04], [-13.592, -6.652, 7.04], [-8.128, 2.179, 7.04], [-6.831, -1.093, 7.7], [-6.831, -5.509, 7.7], [-12.295, -5.509, 7.7], [-1.367, -1.093, 7.7], [-9.563, -1.238, 7.851], [-9.563, -5.653, 7.851], [-4.099, 3.178, 7.851], [-4.099, -1.238, 7.851], [-9.563, -4.114, 8.078], [-15.027, -4.114, 8.078], [-4.099, 0.302, 8.078], [-9.563, 0.302, 8.078], [-10.833, -3.327, 8.639], [-10.833, -7.742, 8.639], [-5.369, 1.089, 8.639], [-5.369, -3.327, 8.639], [-8.293, -3.327, 8.64], [-13.757, -3.327, 8.64], [-2.829, 1.089, 8.64], [-8.293, 1.089, 8.64], [-6.83, -4.392, 9.202], [-12.294, -4.392, 9.202], [-1.366, 0.024, 9.202], [-6.83, 0.024, 9.202], [-9.575, -2.177, 9.641], [-9.572, -6.585, 9.648], [-4.109, 2.226, 9.647], [-4.09, -2.186, 9.631], [-5.539, -1.125, 10.207], [-11.037, -1.129, 10.191], [-11.043, -5.54, 10.206], [-5.539, 3.294, 10.22], [-8.102, -1.126, 10.203], [-8.134, -5.537, 10.197], [-13.581, -5.556, 10.194], [-2.642, -1.121, 10.216], [-6.828, -1.917, 10.803], [-12.319, -1.901, 10.828], [-12.297, -6.339, 10.819], [-6.825, 2.502, 10.831], [-6.85, -3.462, 10.916], [-12.338, -3.462, 10.966], [-1.368, 0.948, 10.958], [-6.792, 0.945, 10.95], [-9.631, -3.278, 11.151], [-9.543, -7.681, 11.208], [-4.091, 1.155, 11.239], [-4.09, -3.292, 11.108], [-10.887, -0.011, 11.754], [-10.936, -4.416, 11.804], [-16.347, -4.438, 11.809], [-5.409, -0.048, 11.769], [-8.289, -4.428, 11.756], [-13.72, -4.471, 11.707], [-2.761, -0.023, 11.814], [-8.241, -0.034, 11.777], [-6.818, -1.09, 12.377], [-6.86, -5.484, 12.319], [-12.33, -5.502, 12.373], [-1.358, -1.097, 12.36], [-9.581, -1.021, 12.506], [-9.63, -5.401, 12.514], [-14.982, -5.38, 12.559], [-4.096, -0.985, 12.568], [-9.602, -2.528, 12.711], [-9.606, -6.902, 12.766], [-4.06, 1.937, 12.785], [-4.086, -2.532, 12.664], [-10.985, -3.231, 13.36], [-10.902, -7.74, 13.33], [-5.346, 1.315, 13.506], [-5.386, -3.262, 13.229], [-8.302, -3.29, 13.251], [-13.805, -3.002, 13.598], [-2.737, 1.167, 13.422], [-8.23, 1.127, 13.21], [-6.846, -2.391, 13.547], [-12.29, -2.109, 13.691], [-12.238, -6.667, 13.672], [-6.897, 2.125, 13.623], [-4.644, -0.803, 15.823], [-7.582, 2.765, 15.865], [-5.082, 1.811, 15.708], [-6.827, -2.542, 15.939], [-9.797, 0.967, 15.795], [-7.244, 0.077, 15.832], [-8.955, -4.302, 15.796], [-11.896, -0.752, 15.808], [-9.353, -1.635, 15.841], [-11.177, -6.042, 15.84], [-14.126, -2.598, 15.711], [-11.462, -3.462, 15.757], [-13.507, -7.901, 15.693], [-16.3, -4.291, 15.705], [-13.728, -5.201, 15.797], [-5.647, 0.426, 17.978], [-3.094, -0.434, 17.989], [-5.967, 3.099, 17.905], [-7.836, -1.337, 18.022], [-5.242, -2.209, 18.008], [-8.208, 1.297, 17.978], [-9.997, -3.119, 17.989], [-7.482, -4.027, 18.02], [-10.363, -0.459, 18.002], [-12.191, -4.876, 17.956], [-9.588, -5.761, 17.945], [-12.547, -2.243, 17.939], [-14.395, -6.644, 17.917], [-11.853, -7.535, 17.946], [-14.75, -3.996, 17.946], [-6.634, 1.613, 20.144], [-4.084, 0.73, 20.144], [-1.534, -0.153, 20.144], [-8.82, -0.153, 20.144], [-6.27, -1.036, 20.144], [-3.72, -1.92, 20.144], [-11.005, -1.92, 20.144], [-8.456, -2.803, 20.144], [-5.906, -3.686, 20.144], [-13.191, -3.686, 20.144], [-10.641, -4.569, 20.144], [-8.091, -5.452, 20.144], [-15.376, -5.452, 20.144], [-12.827, -6.335, 20.144], [-10.277, -7.218, 20.144], [-4.691, -0.742, 22.358], [-7.606, 2.79, 22.358], [-5.056, 1.907, 22.358], [-6.877, -2.508, 22.358], [-9.791, 1.024, 22.358], [-7.241, 0.141, 22.358], [-9.062, -4.274, 22.358], [-11.977, -0.742, 22.358], [-9.427, -1.625, 22.358], [-11.248, -6.041, 22.358], [-14.162, -2.508, 22.358], [-11.612, -3.391, 22.358], [-13.434, -7.807, 22.358], [-16.348, -4.274, 22.358], [-13.798, -5.158, 22.358]]}, "notes_on_the_results": {"warnings": ["The ceramic's top, from which the height is taken, is at its highest Al, and 0.35 Å above the bare face's. Of the atoms in its outer 1 Å, 4 of 4 Al have risen by 0.23 to 0.37 Å, 2 of 16 O have risen by 0.17 to 0.26 Å, 2 of 16 O have sunk by 0.11 to 0.13 Å and 1 of 4 Be has sunk by 0.11 Å. The rest have kept their heights within 0.1 Å."]}, "run_times": ["search of a film's placings with PET-MAD (172 atoms): 154 s on 16 vCPUs (AMD EPYC).", "r²SCAN+rVV10 relaxation of a slab, 5 runs (60 to 172 atoms): 49 to 515 s each on 16 vCPUs (AMD EPYC, Intel Xeon).", "r²SCAN+rVV10 levels of a slab (172 atoms): 134 s on 16 vCPUs (AMD EPYC)."]}